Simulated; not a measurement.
{"property": "core-level binding energies and their shifts (XPS)", "surface": "AlN(0001), with OH on three in four of the top Al atoms and H₂O on the rest", "species": "HfCl4 (hafnium tetrachloride), adsorbed whole. Its Hf is bonded to 3 O of the surface. It accepts 5 hydrogen bonds. Within the slab 1 O–H bond opened and 1 O–H bond formed.", "structure_from": "r²SCAN+rVV10 in our DFT code relaxed it, after a search with a learned potential. It's the lowest structure found in which the adsorbate stays whole, but the search also met a lower product of a reaction. In that functional it lies at -2.22 eV from the clean slab and the free adsorbate.", "series": ["Core levels after adsorption of the compounds MCl4 on AlN(0001), with OH on three in four of the top Al atoms and H₂O on the rest, changing the central atom M", "Core levels after adsorption of HfCl4 on hydroxylated (0001) faces of semiconductors, changing the compound", "Core levels after adsorption of HfCl4 on AlN(0001), changing how the surface is ended"], "slab": "The slab was cut from the bulk crystal, with 4 bilayers, and H on three in four of the back's N atoms, which fills its bands. The lowest 2 bilayers and those H are held. The top's arrangement is the lowest in DFT of several that annealing with the learned potential PET-MAD-S proposed. Here its cell has 48 N, 48 Al, 24 H, 12 O, Hf and 4 Cl in all, on 1.00 nm², which makes 1.00 of the added species per nm². The slab is undoped, so the field of the crystal's spontaneous polarisation isn't screened by carriers. Its lowest empty level lies at its back, which narrows its gap and can take an adsorbate's electron. The clean face is metastable, as a rearranged form of a slab of 132 atoms lies about 2.1 eV lower in r²SCAN+rVV10.", "definition": "A binding energy is the energy that takes one electron out of that atom's core shell, with the other electrons relaxed and the nuclei held, as in the main line of an X-ray photoelectron spectrum (XPS). It counts from the clean face's vacuum level, with the substrate's own lines held where they are on the clean face, as spectra are aligned in practice. A measured spectrum counts from the sample's Fermi level, and so lies several eV lower, so it's the distances between the lines here, the substrate's included, that compare with one. A shift is this line less the other, so that a positive one is a higher binding energy. Its initial-state part is the change in the depth of the shell's Kohn–Sham level without a hole, and its final-state part is the rest, which is negative where the hole is better screened. Satellites, multiplets and vibrations are left out.", "method": "Plane-wave PAW DFT in VASP 6.6.1, in r²SCAN, HSE06 and PBEsol, all on that one structure, with a cutoff of 450 eV, real-space projectors, Gaussian smearing of 0.05 eV, the Γ point, and the Coulomb kernel cut off across the vacuum. The PAW files are N_GW, Al_GW, H, O, Hf_sv_GW and Cl_GW. Each energy is the difference of two self-consistent total energies, with and without the hole (ΔSCF). The hole is spherical and has no spin, and the rest of the core is frozen. The runs have no spin. The electron leaves the slab. Our own classical correction turns the thin slab, with a hole in every cell, into a thick solid with one hole. It treats the hole as a charge in a layered dielectric (after Komsa and Pasquarello, Phys. Rev. Lett. 110, 095505, 2013), whose permittivity is the slab's own answer to a field in r²SCAN. With a hole the bands' fillings are held, with few or no empty bands, so VASP's warnings of too few bands and of their order are expected. The energy is minimised until a step gains under 3 meV, or for at most 16 steps (twice, if those still gain over 30), in PBEsol from the ground state's orbitals, and then in each other functional from the last one's. That aims at the state which grows out of the ground state, though where the hole pulls an empty level down, electrons can drift into it. Charges are Bader's, from critic2, and count the hole's own. They're only a rough guide to a shift, since a hole makes its atom's basin swell, and the border between two atoms of one element moves easily. So a species' gain of Bader electrons overstates what the hole draws from the slab, most of all where its atom is bonded to the surface. A bond here is a distance within about 0.4 Å of the sum of two covalent radii.", "scale": "The calculation gives only differences, so each functional is made to match one measured line of each element, which no shift depends on: Hf 4f7/2 at 14.2 eV from the Fermi level in hafnium (as given by the X-Ray Data Booklet), with HSE06 made to match r²SCAN on HfCl4 gas instead; Cl 2p3/2 at 207.39 eV in HCl gas (as given by Beach, 1985); O 1s at 539.9 eV in H2O gas (as given by Ozaki et al., 2016); Al 2p3/2 at 72.7 eV from the Fermi level in aluminium (as given by Preobrajenski et al., 2021), with HSE06 made to match r²SCAN on AlCl3 gas instead; N 1s at 405.52 eV in NH3 gas (as given by Jana and Herbert, 2023). ", "known_errors": "Our lab check was on OH, water and small molecules on oxides, half of them on TiO₂. r²SCAN missed 14 measured shifts between two lines of one element in one sample by 0.30 eV on average, or 11% of their mean size (HSE06 by 0.31 eV and PBEsol by 0.29 eV), and by 1.1 at most, and had the right sign in 14 of the 14 of 0.2 eV or more. It missed 4 distances between lines of unlike elements by 0.34 eV on average, or 0.16% (HSE06 by 0.26 eV and PBEsol by 0.53 eV), and by 0.5 at most. That met our own marks. It had no case like this one, with such a species on this sort of substrate, so these values' errors may be larger. A transition metal's own line in a compound is less sure: r²SCAN missed 6 measured shifts of Ti, Cr, Fe and Co between gases by 0.45 eV on average, or 18% (HSE06 by 0.30 eV). The scale of Hf and Al is set in a metallic crystal, and carries over to other materials less well. On such scales r²SCAN's binding energies of gases were off from measurements by -0.1 to +0.1 eV for Sn, -1.2 to -0.3 eV for Ti, -1.1 to -0.3 eV for Cr, +0.3 to +0.4 eV for Fe and +0.2 to +0.9 eV for Co (at most 0.3%), and no other element was tested. A distance between such a line and another element's has that error too, and shifts between like compounds should be surer. On the molecules by which we chose the PAW files, r²SCAN's shifts differed on average from those of all-electron PySCF, whose whole core relaxes, by 0.04 eV for Hf (2%; 3 molecules; 0.25 eV in the final-state part alone), 0.09 eV for Cl (3%; 7 molecules; 0.03 eV in the final-state part alone), 0.03 eV for O (2%; 8 molecules; 0.05 eV in the final-state part alone), 0.15 eV for Al (6%; 6 molecules; 0.09 eV in the final-state part alone) and 0.04 eV for N (1%; 8 molecules; 0.02 eV in the final-state part alone). In tests on a few insulators and semiconductors, a line moved by 0.03 eV on average and 0.16 at most with the holes twice as far apart, at the same coverage (21 holes, in PBEsol); by 0.03 eV on average and 0.10 at most with a thicker slab (9 holes, in PBEsol); by 0.01 eV on average and 0.08 at most with a finer k-mesh (15 holes, in PBEsol); by 0.03 eV on average and 0.13 at most with a cutoff of 600 eV and exact projectors (9 holes, in r²SCAN). Between our thin slabs of one compound, the distance of the substrate's own lines from each other varies by up to about 0.4 eV (0.7 in SrTiO₃). No shift of a surface species from a free molecule was checked against measurements, and such a one also has the error of the face's vacuum level. The lines are for this coverage, and include the field of the species in the other cells. In three PBEsol tests outside metals, a quarter of the coverage moved a line by 0.14 to 0.37 eV, or 14 to 27% of the species' change to the vacuum level. A line also depends on its structure: bonds 0.02 Å shorter moved one molecule's Hf 4f by 0.22 eV.", "substrate": {"about": "Its own lines are of a hole on one atom near the clean slab's middle, which is only 5 Å under its outermost atoms, moved by their initial-state shifts to the mean of that element's atoms there.", "doubt": "This polar slab has a field of its own, which tilted the inner levels by about 0.38 eV a bilayer in a PBEsol test of one ending. That lowers the top's lines against the substrate's own by roughly 0.55 eV, which isn't taken out, and can be most of a shift.", "binding_energy_eV": {"Al 2p3/2": {"r²SCAN": 78.52, "HSE06": 78.49, "PBEsol": 78.33}, "N 1s": {"r²SCAN": 401.79, "HSE06": 401.89, "PBEsol": 401.9}}, "standard_deviation_of_those_atoms'_levels_in_r²SCAN_eV": {"Al": 0.2, "N": 0.04}, "electronic_permittivity_in_the_slab's_middle_in_r²SCAN": 4.3, "change_of_the_vacuum_level_from_the_clean_face's_in_r²SCAN_eV": 1.95}, "lines": [{"line": "Hf 4f7/2", "atom": "Hf1", "which_is": "Hf in HfCl4, bonded to 4 Cl, and to 3 O of the surface", "atoms_like_it_with_itself": 1, "bond_lengths_ang": {"Cl": [2.41, 2.44, 2.52, 2.65], "surface O": [2.17, 2.21, 2.32]}, "height_over_the_clean_face's_outermost_heavy_atom_ang": 1.5, "binding_energy_eV": {"r²SCAN": 21.88, "HSE06": 21.87, "PBEsol": 21.43}, "shifts": [{"from": "free HfCl4's Hf bonded to 4 Cl", "eV": {"r²SCAN": -2.39, "HSE06": -2.4, "PBEsol": -2.45}, "initial-state_part_in_r²SCAN_eV": -1.27, "final-state_part_in_r²SCAN_eV": -1.12}], "in_r²SCAN": {"bader_charge_without_and_with_the_hole_e": [2.54, 2.57], "species'_gain_of_bader_electrons_with_the_hole": 0.32, "correction_for_the_hole's_images_already_included_eV": 3.68}}, {"line": "Cl 2p3/2", "atom": "Cl2", "which_is": "Cl in HfCl4, bonded to Hf", "atoms_like_it_with_itself": 4, "bond_lengths_ang": {"Hf": [2.65]}, "hydrogen_bonds": ["accepted from O, 2.32 Å from the H", "accepted from O, 2.25 Å from the H", "accepted from O, 2.10 Å from the H"], "height_over_the_clean_face's_outermost_heavy_atom_ang": 2.3, "binding_energy_eV": {"r²SCAN": 202.51, "HSE06": 202.49, "PBEsol": 202.62}, "shifts": [{"from": "free HfCl4's Cl bonded to Hf", "eV": {"r²SCAN": -3.62, "HSE06": -3.66, "PBEsol": -3.52}, "initial-state_part_in_r²SCAN_eV": -2.47, "final-state_part_in_r²SCAN_eV": -1.15}], "in_r²SCAN": {"bader_charge_without_and_with_the_hole_e": [-0.69, 0.03], "species'_gain_of_bader_electrons_with_the_hole": 0.17, "range_of_the_like_atoms'_initial-state_shifts_from_this_one_eV": [-0.16, 0.19], "correction_for_the_hole's_images_already_included_eV": 3.71}}, {"line": "O 1s", "atom": "O3", "which_is": "surface O bonded to H and Al, and to Hf of the species", "atoms_like_it_with_itself": 3, "bond_lengths_ang": {"H": [0.98], "Al": [1.77], "species Hf": [2.21]}, "hydrogen_bonds": ["donated to Cl, 2.10 Å from the H"], "height_over_the_clean_face's_outermost_heavy_atom_ang": -0.1, "binding_energy_eV": {"r²SCAN": 536.58, "HSE06": 536.55, "PBEsol": 536.51}, "in_r²SCAN": {"bader_charge_without_and_with_the_hole_e": [-1.48, -0.9], "range_of_the_like_atoms'_initial-state_shifts_from_this_one_eV": [-0.14, 0.13], "correction_for_the_hole's_images_already_included_eV": 3.46}}, {"line": "O 1s", "atom": "O4", "which_is": "surface O bonded to 2 H and Al", "atoms_like_it_with_itself": 1, "bond_lengths_ang": {"H": [1.0, 1.04], "Al": [1.8]}, "hydrogen_bonds": ["donated to Cl, 1.96 Å from the H", "donated to O, 1.51 Å from the H"], "height_over_the_clean_face's_outermost_heavy_atom_ang": 0.0, "binding_energy_eV": {"r²SCAN": 537.77, "HSE06": 537.74, "PBEsol": 537.63}, "in_r²SCAN": {"bader_charge_without_and_with_the_hole_e": [-1.45, -0.9], "correction_for_the_hole's_images_already_included_eV": 3.43}}, {"line": "O 1s", "atom": "O5", "which_is": "surface O bonded to H and Al", "atoms_like_it_with_itself": 1, "bond_lengths_ang": {"H": [0.97], "Al": [1.75]}, "hydrogen_bonds": ["accepted from O, 1.51 Å from the H", "donated to Cl, 2.32 Å from the H"], "height_over_the_clean_face's_outermost_heavy_atom_ang": 0.0, "binding_energy_eV": {"r²SCAN": 536.18, "HSE06": 536.12, "PBEsol": 536.13}, "in_r²SCAN": {"bader_charge_without_and_with_the_hole_e": [-1.46, -0.89], "correction_for_the_hole's_images_already_included_eV": 3.41}}], "agreement_of_the_functionals": {"shifts_whose_sign_they_agree_on": 2, "shifts_whose_sign_they_disagree_on": 0, "their_mean_span": "0.10 eV, or 3% of the shifts' mean size"}, "clean_face's_top_atoms'_binding_energies_in_r²SCAN_eV": ["O bonded to H and Al, 0.0 Å deep: 536.32", "O bonded to 2 H and Al, 0.0 Å deep: 538.47"], "structure": {"about": "In Å, with z along the outward normal. The atoms with lines are numbered, and the rest of the species and the slab's nearest atoms follow.", "cell_ang": [[10.752, 0.0, 0.0], [-5.376, 9.311, 0.0], [0.0, 0.0, 24.0]], "atoms": ["Hf1 0.00 0.00 0.00", "Cl2 -2.02 -1.55 0.75", "O3 -0.53 -1.45 -1.58", "O4 -3.46 -5.96 -1.53", "O5 -3.42 -3.46 -1.53", "Cl -1.39 1.49 1.29", "Cl 1.79 1.57 0.83", "Cl 1.34 -1.75 1.04", "H -3.06 -2.93 -0.80", "H -1.03 -2.08 -1.03", "H -3.48 -6.56 -0.73", "H -3.46 -4.95 -1.30", "Al -3.36 -3.15 -3.25", "Al -0.67 -1.58 -3.34", "Al -3.37 -6.24 -3.31", "H 1.79 -2.64 -0.84", "O -0.65 1.39 -1.54", "H -3.19 -0.41 -0.80", "O 1.76 -0.06 -1.52", "H 2.48 0.29 -0.98", "H -1.38 1.90 -1.15", "N -4.27 -4.69 -3.89", "H 0.90 -3.92 -1.34", "N 1.13 -1.59 -3.91", "H 4.48 -3.61 -1.27", "N -1.59 -0.05 -3.90", "O 1.75 -3.34 -1.53", "H -0.59 -5.44 -1.03", "N -1.59 -6.25 -3.88", "N -1.56 -3.15 -3.87", "H 5.09 -1.52 -0.90", "O 4.49 -4.59 -1.53"]}, "run_times": ["the ground state of a slab in VASP, in PBEsol and then r²SCAN and then HSE06, with its answer to a field (137 atoms): 1,237 s on 16 vCPUs (Intel Xeon).", "a core hole of a slab in VASP, in PBEsol and then r²SCAN and then HSE06, 5 runs (137 atoms): 588 to 1,058 s each on 16 vCPUs (AMD EPYC)."]}